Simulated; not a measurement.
{"formula": "Ba3ScIrO6", "space_group": "R-3c", "property": "band gap under pressure", "method": {"name": "r²SCAN, from cells of slightly less and more volume with the shape and atoms relaxed, at 0 K", "program": "dft", "known_error": "In our tests of r²SCAN on nine mostly stiff crystals without moments, the gap's dE/d ln V was on average 1.0 eV from the measured one and its dE/dP 7 meV per GPa, though a soft crystal's error per GPa can be many times that."}, "notes": ["The slopes leave out spin–orbit coupling, which can change them.", "The remaining notes are on the crystal's structure and ground state.", "In our tests on compounds of Rh, Ir, Pd, Pt or Au with oxygen or a halogen, the gap in r²SCAN was typically 30 to 50% narrower than HSE06's, which may itself be too wide.", "With spin–orbit coupling a gap in r²SCAN is usually too narrow, so it needn't be nearer the real one than the gap without."], "values": {"gap_slope_with_pressure_meV_per_GPa": 22.2, "gap_slope_with_log_volume_eV": -2.57, "least_direct_gap_slope_with_log_volume_eV": -2.57, "hydrostatic_bulk_modulus_GPa": 116}, "structure": {"cell": {"a": 10.187, "c": 11.353}, "sites": [["Ba", "18e", 0.3679, 0, 0.25], ["Sc", "6a", 0, 0, 0.25], ["Ir", "6b", 0, 0, 0], ["O", "36f", 0.0181, 0.1633, 0.3789]], "relaxed_in": "r²SCAN", "starting_structure": "a guess, made by putting other elements into another crystal's structure, and relaxing or resizing it with learned potentials"}, "ground_state": {"method": "r²SCAN", "program": "dft", "energy_above_hull_meV_per_atom": 0, "band_gap_eV": 2.53, "band_gap_with_spin_orbit_eV": 2.36, "magnetic_order": "none"}, "notes_on_the_results": {"notes": ["With 2% less and more volume (steps of 0.02 in ln V), and the shape and atoms relaxed, the pressure changes by +2.43 and −2.22 GPa, which is a bulk modulus of 116 GPa. Each 1% of volume changes a by 0.36% and c by 0.29%.", "The r²SCAN gap changes by +50 meV when squeezed and by −52 meV when stretched, so dE/d ln V is −2.57 eV and dE/dP is 22.2 meV per GPa.", "The gap stays direct, so the least direct gap has nearly the same slope."]}, "run_times": {"this_property": ["r²SCAN relaxation in a fixed cell, 5 runs (22 atoms, 128 k-points): from 11 s (1 step) to 20 s (4 steps) on 16 vCPUs (AMD EPYC), summing to 76 s.", "r²SCAN single point with band energies, 3 runs (22 atoms, 32 k-points, bands at 24 k-points): 22 to 23 s each on 4 vCPUs (AMD EPYC), summing to 67 s.", "Together these used 25 vCPU-minutes."]}}